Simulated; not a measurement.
{"fragment": "chd", "formula": "C6H8", "abbreviations": {"chd": "1,3-cyclohexadiene, C6H8"}, "face": "Al₃Ti(110)", "about": "Part of a network of reactions for the thermal atomic layer deposition of Al3Ti on itself. The slab was cut from the crystal at rev-vdW-DF2's lattice (a = 3.833, c = 8.610 Å), and is 8.1 Å thick, with its lowest 57% of atoms held and Al outermost. In rev-vdW-DF2 it had the lowest surface energy of 23 endings of 9 low-index faces that aren't polar, each in its smallest cell, at chemical potentials midway between those of the film's equilibria with its two neighbouring solids. In rev-vdW-DF2's tests of this slab with Cl, CO and an adatom, a finer k-mesh than the energies' moved an energy of adsorption by up to 0.03 eV (1.9%), a wider cell (where the site was the same) by 0.007 eV (0.5%), and more held layers by 0.07 eV (4.5%), where the percentages are of those energies' mean size.", "method": "Plane-wave PAW DFT. rev-vdW-DF2 made the structures and vibrations, from starts that learned potentials proposed, and r²SCAN+rVV10, optB88-vdW and RPBE are single points on those structures. optB88-vdW is close kin to rev-vdW-DF2, so their agreement shows little, and RPBE has no dispersion, so it binds large fragments too weakly. A star marks what is adsorbed. Each fragment is alone in its cell on a clean face, where a film that grows is crowded and rough. Energies are electronic, with no zero-point energy unless they say so. The slab is Al66Ti18, with its lowest 48 atoms held, in a cell of 1.40 nm² by 25 Å, with a dipole correction. Its k-mesh is 2×2 shifted for structures and 3×3 shifted for energies, which are extrapolated from a Gaussian smearing of 0.2 eV. Each energy had a search for lower electronic states. rev-vdW-DF2's also tested for a magnet, and the other methods have spin only where it found one. Free molecules and solids were relaxed in rev-vdW-DF2 too, in cells and meshes of their own, and each method has one cutoff for them and the slab. Atoms count as bonded within 1.22 times the sum of their covalent radii plus 0.1 Å, and hollows of different stacking aren't told apart. Wavenumbers are with the slab held still, so by the reduced mass the stretch of a bond to one of its atoms is too low, by up to about half where that atom is much the lighter.", "search": "The learned potential PET-MAD relaxed 112 starts, which were made by docking it at random sites. It then tried 96 changes to the lowest. Another learned potential relaxed 144 more starts. DFT relaxed 5 of the proposed structures.", "known_errors": ["Against 9 binding energies of H, O and small molecules on Ru, Rh and Ir, derived from measurements, the mean absolute error was 0.33 eV (29% of the mean size) in rev-vdW-DF2, 0.49 (43%) in r²SCAN+rVV10, 0.33 (29%) in optB88-vdW and 0.29 (25%) in RPBE. In rev-vdW-DF2, all of them were too strong. RPBE's error is mostly that of NH₃ and two alkanes, which it binds too weakly or not at all. In rev-vdW-DF2, 7 differences between them of over 0.2 eV (0.61 on average) were 25% off, and 100% had the right sign. So rev-vdW-DF2 missed our pass mark (0.2 eV and 25%, with differences under 50% off and 85% right in sign). Trends between faces are barely tested. No measured case had a halogen, a precursor or a large ligand, or was on Mo or a compound.", "A random 75 early fragments were searched again, about three times as hard and from another seed. In rev-vdW-DF2 that found a state over 0.1 eV lower (3% of a mean formation energy) in 6 of them, by at most 0.8 eV. The larger ones among them had had about 50 to 65 starts on PET-MAD, where later ones have 112."], "first_starts_that_became_something_else_on_PET-MAD": {"[CH]1[CH2][CH2][CH]2[CH][CH]12*": 1}, "adsorption_energy_eV": {"reaction": "chd(g) → chd*", "rev-vdW-DF2": -0.79, "r²SCAN+rVV10": -0.78, "optB88-vdW": -0.83, "RPBE": 0.19, "range": "1.02 eV, 158% of their mean size (0.05 eV without RPBE)", "signs": "differ, but only by RPBE's"}, "formation_energy_eV": {"reaction": "6 CH4(g) → chd* + 8 H2(g)", "rev-vdW-DF2": 5.76, "r²SCAN+rVV10": 6.62, "optB88-vdW": 5.67, "RPBE": 7.45, "range": "1.78 eV, 28% of their mean size (0.95 eV without RPBE)", "signs": "agree"}, "desorption": {"about": "Whole, by detailed balance with an ideal gas, assuming that every collision sticks with no barrier, on 15 sites a nm². It may react sooner. The adsorbate's atoms vibrate harmonically on a rigid slab, with imaginary modes and those under 50 cm⁻¹ raised to that, which understates the entropy of what is loosely bound.", "°C": [200, 300, 400], "rev-vdW-DF2_zero_point_change_on_adsorbing_eV": -0.01, "free_energy_of_adsorption_at_10_Pa_eV": {"rev-vdW-DF2": [0.46, 0.72, 0.97], "r²SCAN+rVV10": [0.47, 0.73, 0.98], "optB88-vdW": [0.42, 0.68, 0.93]}, "log10_rate_constant_per_s": {"rev-vdW-DF2": [8.9, 10.2, 11.1], "r²SCAN+rVV10": [9.0, 10.3, 11.2], "optB88-vdW": [8.5, 9.9, 10.8], "range": [0.5, 0.4, 0.4]}, "unbound_at_this_structure_or_too_weakly_bound_for_a_rate_in": ["RPBE"]}, "in_rev-vdW-DF2": {"bonded": "C to 1 Al (×2)", "bonds_to_the_slab_Å": {"C5–Al(s)": [2.18], "C13–Al(s)": [2.18]}, "own_bonds_Å": {"C1–C3": 1.39, "C3–C5": 1.43, "C5–C7": 1.52, "C7–C10": 1.55, "C1–C13": 1.43, "C10–C13": 1.52}, "bader_charge_e": -0.92, "bader_charges_e": {"C1": -0.09, "C3": -0.08, "C5": -0.43, "C7": 0.05, "C10": 0.05, "C13": -0.42}, "work_function_eV": {"clean": 4.3, "with_it": 4.09}, "largest_move_of_a_slab_atom_Å": 0.17, "wavenumbers_cm-1": "59 66 72 119 124 174 273 286 513 514 523 703 780 785 798 864 871 899 961 982 990 1089 1101 1142 1182 1230 1231 1304 1311 1368 1407 1429 1436 1465 2890 2893 2907 2927 2994 2996 3057 3073", "poses_and_their_eV_above_it_on_the_structures_mesh": [["C to 1 Al (×2)", 0.0], ["C to 1 Al (×2)", 0.11], ["C to 1 Al (×2)", 0.15]], "structure_Å": "C1 0.00 0.00 2.54; H2 0.56 0.94 2.60; C3 -1.39 0.02 2.54; H4 -1.92 0.98 2.60; C5 -2.13 -1.18 2.33; H6 -3.21 -1.11 2.55; C7 -1.51 -2.49 2.81; H8 -1.87 -2.66 3.84; H9 -1.91 -3.33 2.22; C10 0.03 -2.52 2.81; H11 0.39 -2.70 3.84; H12 0.40 -3.38 2.21; C13 0.69 -1.23 2.33; H14 1.77 -1.20 2.53; Al(s) -2.12 -0.92 0.17; Al(s) 0.67 -0.93 0.17"}, "run_times": ["a search for a fragment's poses with the learned potential PET-MAD (98 atoms): 589 s on 16 vCPUs (AMD EPYC).", "relaxations with a learned potential, and not DFT (98 atoms): 34 s on one shared H100.", "rev-vdW-DF2 relaxation of a slab, 6 runs (84 to 98 atoms): 22 to 877 s each on 16 vCPUs (AMD EPYC, Intel Xeon).", "rev-vdW-DF2 single point on a slab, with a search for lower electronic states, 3 runs (84 to 98 atoms): 16 to 312 s each on 16 vCPUs (AMD EPYC, Intel Xeon).", "r²SCAN+rVV10 single point on a slab, with a search for lower electronic states, 2 runs (84 to 98 atoms): 87 to 309 s each on 16 vCPUs (AMD EPYC, Intel Xeon).", "optB88-vdW single point on a slab, with a search for lower electronic states, 2 runs (84 to 98 atoms): 23 to 71 s each on 16 vCPUs (AMD EPYC, Intel Xeon).", "RPBE single point on a slab, with a search for lower electronic states, 2 runs (84 to 98 atoms): 21 to 31 s each on 16 vCPUs (AMD EPYC).", "rev-vdW-DF2 force constants of an adsorbate by finite differences in the DFT code, 3 runs (98 atoms): 345 to 959 s each on 16 vCPUs (AMD EPYC, Intel Xeon)."]}